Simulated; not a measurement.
{"formula": "Cu2InGaTe4", "space_group": "I-42m", "property": "quasiparticle band gap", "method": {"name": "G₀W₀ from HSE06 with the DFT code's correction for the incomplete basis, without phonons or spin–orbit coupling, but for the values that name the coupling", "program": "The DFT code, with the basis correction from", "known_error": "In our tests on 40 compounds of Cu, G₀W₀ from HSE06 with the basis correction and the self-energy's diagonal alone missed 27 measured band gaps by 0.2 eV on average (by 5% in the median) and by 0.9 at worst, and was too wide in 20 and too narrow in 7. It lay from 0.15 eV above to 0.96 eV above the 13 measured optical gaps, which excitons can lower, and differed from them by 14% in the median. Spin–orbit coupling was included in 1 of those tests."}, "notes": ["For the gap with spin–orbit coupling, each band edge is moved as the coupling moves it in r²SCAN.", "Coordinates of k are in the reciprocal axes of the conventional cell.", "The remaining notes are on the crystal's structure and ground state.", "The ground state's two gaps alone don't show whether spin–orbit coupling has inverted the bands."], "caution": "Some of these results are doubtful; see the notes after them.", "structure": {"cell": {"a": 6.108, "c": 12.145}, "sites": [["Cu", "4d", 0, 0.5, 0.25], ["In", "2a", 0, 0, 0], ["Ga", "2b", 0, 0, 0.5], ["Te", "8i", 0.2376, 0.2376, 0.3631]], "relaxed_in": "r²SCAN+rVV10", "starting_structure": "a calculated one from the Alexandria database"}, "values": {"band_gap_eV": 1.09, "gap_type": "direct, or nearly so", "valence_top_at": "Γ", "conduction_bottom_at": "Γ", "least_direct_gap_eV": 1.09, "numerical_error_eV": 0.26, "quasiparticle_weight_at_valence_top": 0.76, "quasiparticle_weight_at_conduction_bottom": 0.78, "gap_between_the_same_states_in_HSE06_eV": 0.83, "gap_between_the_same_states_with_bare_exchange_eV": null, "band_gap_with_spin_orbit_eV": 0.93, "least_direct_gap_with_spin_orbit_eV": 0.93}, "measured": ["Measured on InGa(CuTe2)2 (alloy, I-42d): band gap 1.27 eV (film, optical absorption)."], "ground_state": {"method": "r²SCAN+rVV10", "program": "dft", "energy_above_hull_meV_per_atom": 4, "band_gap_eV": 0.29, "band_gap_with_spin_orbit_eV": 0.12, "magnetic_order": "none"}, "notes_on_the_results": {"notes": ["Other k-points, in another valley or along a flat band, lie so near an edge in energy that whether the gap is direct is too close to tell. Taken at face value, the conduction band is about as high at the zone-boundary point k = (0.5, 0.5, 0) as at Γ.", "In r²SCAN+rVV10 the conduction-band bottom is at the zone-boundary point k = (0.5, 0.5, 0), where G₀W₀'s band is too near its own bottom to tell which is lower.", "On 75 k-points, with the screening and the empty bands cut off at 100 eV, G₀W₀'s gap is an unconverged 0.83 eV between the final edge states. Extrapolating the mesh, from 32 and 75 points, changes that by +0.04 eV. The DFT code's own correction for the incomplete basis, taken from two further runs on that finer mesh, one without it and one with it and with the program's own choice of bands and screening cutoff, changes it by +0.22 eV. An edge lies between the mesh's points, where the correction is interpolated. The numerical error is about ±0.26 eV, mostly from the basis. The basis's share of that error isn't measured for this crystal, but is taken as 40% of the correction, and at least 0.25 eV.", "An edge lies at a k-point that only the coarser mesh has, so the gap with bare exchange isn't given.", "The compact d levels of Cu converge very slowly with the basis in GW, so where they form a band edge, the gap rests on the DFT code's correction for that basis, and may be off by a few tenths of an eV.", "With the coupling, r²SCAN's least direct gap is 0.18 eV. Its bands are taken not to be inverted, since the states on the gap's two sides don't exchange their weights on the elements.", "As is usual, this G₀W₀ takes only the self-energy's diagonal, and linearises the quasiparticle equation. The weights Z are from the runs without the basis correction.", "The DFT code gives the quasiparticle levels and their correction for the basis, and our own scripts extrapolate them in k-points and interpolate them onto a denser mesh of k-points."]}, "run_times": {"this_property": ["G₀W₀@HSE06 quasiparticle energies with their ground state, 2 runs (8 atoms, 578 bands, 100 eV screening cutoff): 1.7 min (32 k-points) and 1.9 min (75 k-points) on 16 vCPUs (AMD EPYC).", "r²SCAN+rVV10 single point with band energies, 2 runs (8 atoms, 5×5×5 k-mesh): 15 s (bands at 1 k-point) and 20 s (bands at 11 k-points) on 4 vCPUs (AMD EPYC).", "G₀W₀@HSE06 quasiparticle energies without the basis correction, with their ground state (8 atoms, 75 k-points, 578 bands, 100 eV screening cutoff): 3.9 min on 4 vCPUs (Intel Xeon).", "G₀W₀@HSE06 quasiparticle energies with the basis correction, with their ground state (8 atoms, 75 k-points, 362 bands, 100 eV screening cutoff): 3.9 min on 4 vCPUs (Intel Xeon).", "r²SCAN single point, 2 runs (8 atoms): 16 s (75 k-points) and 24 s (200 k-points) on 4 vCPUs (AMD EPYC).", "r²SCAN single point with band energies, 5 runs (8 atoms): from 15 s (5×5×5 k-mesh, bands at 3 k-points) to 41 s (5×5×5 k-mesh, bands at 70 k-points) on 4 vCPUs (AMD EPYC), summing to 1.7 min.", "r²SCAN+SOC single point with band energies (8 atoms, 75 k-points, with a search for the band edges over many further k-points): 23 s on 16 vCPUs (AMD EPYC).", "r²SCAN+SOC single point with band energies (8 atoms, 75 k-points, bands at 7 k-points): 48 s on 4 vCPUs (AMD EPYC).", "Together these used 1.9 vCPU-hours."]}}